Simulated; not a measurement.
{"formula": "Y6Mg23", "space_group": "Fm-3m", "property": "electric field gradients and quadrupole couplings", "method": {"name": "r²SCAN", "program": "dft", "known_error": "In our tests on 74 crystals, 83 quadrupole couplings of various elements lay typically 10% from the measured ones, and within 25% four times in five, though small ones can be far off."}, "notes": ["The gradients are for atoms at rest. Vzz is the tensor's principal value of largest size. A coupling is the size of eQVzz/h, for the isotope's tabulated quadrupole moment Q (Stone, IAEA, INDC(NDS)-0833, 2021). A site's number counts its element's sites in the structure's order."], "caution": "Some of these results are doubtful; see the notes after them.", "structure": {"cell": {"a": 14.226}, "sites": [["Y", "24e", 0.3068, 0, 0], ["Mg", "4a", 0, 0, 0], ["Mg", "24d", 0, 0.25, 0.25], ["Mg", "32f", 0.1203, 0.1203, 0.1203], ["Mg", "32f", 0.3307, 0.3307, 0.3307]], "relaxed_in": "r²SCAN", "starting_structure": "a calculated one from the Alexandria database"}, "values": {"sites": {"Y": {"Vzz_1e21_V_per_m2": 4.13, "asymmetry": 0.0}, "Mg1": {"Vzz_1e21_V_per_m2": 0.0}, "Mg2": {"Vzz_1e21_V_per_m2": -0.45, "asymmetry": 0.74, "Vzz_axis": "along ⟨110⟩", "isotope": "25Mg", "quadrupole_coupling_size_MHz": 2.18, "highest_NQR_line_MHz": 0.601}, "Mg3": {"Vzz_1e21_V_per_m2": -0.07, "asymmetry": 0.0, "Vzz_axis": "along ⟨111⟩ (towards a neighbouring Mg)", "isotope": "25Mg", "quadrupole_coupling_size_MHz": 0.324, "highest_NQR_line_MHz": 0.097}, "Mg4": {"Vzz_1e21_V_per_m2": -0.1, "asymmetry": 0.0, "Vzz_axis": "along ⟨111⟩", "isotope": "25Mg", "quadrupole_coupling_size_MHz": 0.503, "highest_NQR_line_MHz": 0.151}}}, "ground_state": {"method": "r²SCAN", "program": "dft", "energy_above_hull_meV_per_atom": 13, "magnetic_order": "none"}, "notes_on_the_results": {"notes": ["At Mg3, a coarser mesh of k-points changes the gradient by 11%.", "At Mg4, a coarser mesh of k-points changes the gradient by 8%.", "At Y, a coarser mesh of k-points may change the gradient by up to a quarter, or by 0.04 × 10²¹ V/m² where it is small."]}, "run_times": {"this_property": ["r²SCAN single point with electric field gradients (29 atoms, 5×5×5 k-mesh): 8 s on 16 vCPUs (Intel Xeon).", "r²SCAN single point with electric field gradients (29 atoms, 4×4×4 k-mesh): 12 s on 4 vCPUs (AMD EPYC).", "Together these used 2.9 vCPU-minutes."]}}